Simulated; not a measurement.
{"material": "NbSn₂ on Ge(110)", "family": "metallic compounds on silicon and germanium", "design": {"semiconductor": "Ge", "face": "(110)", "contact": "NbSn2"}, "name": "NbSn₂ on Ge(110)", "semiconductor": "Ge", "semiconductor_face": "(110)", "contact": "NbSn2", "contact_structure": "relaxed from COD 1528219", "contact_space_group": "Fddd", "spin": "none, so any magnetic order is left out", "terminating_element": null, "segregated_element": null, "method": "Periodic cells of alternating semiconductor and contact, each with two interfaces and its own orientation of the contact, which takes the strain. The learned potential PET-MAD chose each cell's endings and arrangement. Our DFT code then relaxed all but the semiconductor's middle in r²SCAN (PAW, 480 eV). A barrier joins r²SCAN's Fermi level to the bulk's HSE06 band edges through the electrostatic potential in that middle, with spin–orbit coupling in the valence edge. It and the interface energy are means of the cell's two interfaces. The interface energy is against the bulk semiconductor and the strained contact, whose strain energy is the learned potential's, at the chemical potentials given, which are in the middle of any range that is left free, and against the pure element for any added atoms. That with no reservoir has each cell at the potentials that favour it least, of those that the two crystals allow. A relaxation has settled once its forces are under 0.12 eV/Å and the next step promises under 0.03 eV, or once they are under 0.35 eV/Å and two steps have gained under 0.03 eV.", "check_against_measurements": {"summary": "This method failed its comparison with measurements on such contacts. Against published barriers of 12 compound contacts on Si and Ge, half of them sputtered nitrides and most with one reading, it was 0.30 eV off (root mean square). The difference between two contacts was 0.36 eV off, which is worse than the 0.26 eV of predicting none, and had the right sign in only 7 of 18 pairs that differ by 0.2 eV or more. Three of the nitrides, including the worst miss, had an amorphous layer at the interface, which the calculation lacks, but it fails without them too. SiGe and interface energies are unchecked. So these values are this method's, and aren't known to be a real contact's.", "properties": {}}, "known_limit": "In the comparison with measurements, six of the seven contacts on Ge whose electron barriers were calculated under 0.35 eV measure 0.49 to 0.60 eV. So a low calculated electron barrier on Ge, or a high one for holes, is probably not a real contact's.", "notes": ["every interface is clean and at 0 K; the search lets the outer 3 to 4 Å of each crystal mix, which for a reactive metal can take up most or all of the contact, as that may be only 11 Å thick", "the search is short and can miss the lowest arrangement, and the barriers have no image lowering or band bending", "the k-mesh is shifted to leave out the zone's centre, so states at a band's very edge aren't sampled; a negative barrier means that the Fermi level lies in the band, and its size is rough", "VASP supplied the band edges' small steps from the k-mesh to the true extrema, and the spin–orbit shift"], "caution": "Some of these results are doubtful; see the notes after them.", "electron_barrier_eV": 0.59, "hole_barrier_eV": 0.06, "hse06_band_gap_eV": 0.65, "interface_energy_J_per_m2": 0.89, "interface_energy_with_no_reservoir_J_per_m2": 0.92, "values_are": "means over the cells", "cells_without_a_result": 0, "barrier_standard_error_eV": 0.08, "barrier_standard_error_is": "from the 0.14 eV by which such a contact's cells usually scatter", "chemical_potentials_against_the_elements_eV": {"Ge": 0.0, "Nb": -0.3, "Sn": -0.15}, "cells": [{"contact_face": "(001)", "contact_strains_percent": [1.6, -0.5], "area_angstrom2": 113.9, "formula": "Ge150Nb24Sn48", "electron_barrier_eV": 0.6, "hole_barrier_eV": 0.06, "interface_energy_J_per_m2": 0.81, "rough_electron_barriers_at_the_semiconductors_upper_and_lower_faces_from_the_field_in_its_middle_eV": [0.65, 0.54], "k_mesh": [6, 2, 1], "largest_force_eV_per_angstrom": 0.095, "relaxation_settled": true, "thickest_mixed_layer_angstrom": 0.0, "contact_atoms": 72, "contact_atoms_over_3.6_angstrom_from_the_semiconductors": 48, "structure_from_the_learned_potential": {"lattice_angstrom": [[0.0, 5.676, 0.0], [-20.067, 0.0, 0.0], [0.332, -0.111, 44.775]], "species": ["Sn", "Sn", "Sn", "Sn", "Sn", "Sn", "Sn", "Sn", "Sn", "Sn", "Sn", "Sn", "Nb", "Nb", "Nb", "Nb", "Nb", "Nb", "Nb", "Nb", "Sn", "Sn", "Sn", "Sn", "Ge", "Ge", "Ge", "Ge", "Ge", "Ge", "Ge", "Ge", "Ge", "Ge", "Ge", "Ge", "Ge", "Ge", "Ge", "Ge", "Ge", "Ge", "Ge", "Ge", "Ge", "Ge", "Ge", "Ge", "Ge", "Ge", "Ge", "Ge", "Ge", "Ge", "Ge", "Ge", "Ge", "Ge", "Ge", "Ge", "Ge", "Ge", "Ge", "Ge", "Ge", "Ge", "Ge", "Ge", "Ge", "Ge", "Ge", "Ge", "Ge", "Ge", "Ge", "Ge", "Ge", "Ge", "Ge", "Ge", "Ge", "Ge", "Ge", "Ge", "Ge", "Ge", "Ge", "Ge", "Ge", "Ge", "Ge", "Ge", "Ge", "Ge", "Ge", "Ge", "Ge", "Ge", "Ge", "Ge", "Ge", "Ge", "Ge", "Ge", "Ge", "Ge", "Ge", "Ge", "Ge", "Ge", "Ge", "Ge", "Ge", "Ge", "Ge", "Ge", "Ge", "Ge", "Ge", "Ge", "Ge", "Ge", "Ge", "Ge", "Ge", "Ge", "Ge", "Ge", "Ge", "Ge", "Ge", "Ge", "Ge", "Ge", "Ge", "Ge", "Ge", "Ge", "Ge", "Ge", "Ge", "Ge", "Ge", "Ge", "Ge", "Ge", "Ge", "Ge", "Ge", "Ge", "Ge", "Ge", "Ge", "Ge", "Ge", "Ge", "Ge", "Ge", "Ge", "Ge", "Ge", "Ge", "Ge", "Ge", "Ge", "Ge", "Ge", "Ge", "Ge", "Ge", "Ge", "Ge", "Ge", "Ge", "Sn", "Sn", "Sn", "Sn", "Sn", "Sn", "Sn", "Sn", "Sn", "Sn", "Sn", "Sn", "Nb", "Nb", "Nb", "Nb", "Nb", "Nb", "Nb", "Nb", "Sn", "Sn", "Sn", "Sn", "Sn", "Sn", "Sn", "Sn", "Sn", "Sn", "Sn", "Sn", "Sn", "Sn", "Sn", "Sn", "Nb", "Nb", "Nb", "Nb", "Nb", "Nb", "Nb", "Nb", "Sn", "Sn", "Sn", "Sn"], "cartesian_positions_angstrom": [[-12.686, 0.786, -18.987], [-9.38, 0.658, -19.006], [-14.319, 3.644, -18.904], [-4.487, 3.378, -18.792], [-7.735, 3.477, -18.932], [-17.575, 3.706, -18.747], [-19.345, 0.706, -18.712], [-2.748, 0.683, -18.737], [-11.024, 3.552, -17.696], [-15.962, 0.885, -17.403], [-6.096, 0.542, -17.43], [-1.017, 3.536, -17.248], [-11.03, 0.716, -16.649], [-1.004, 0.7, -16.432], [-13.374, 2.302, -16.473], [-8.676, 4.814, -16.495], [-15.892, 3.704, -16.374], [-6.163, 3.4, -16.398], [-18.403, 5.218, -16.175], [-3.652, 1.88, -16.195], [-3.536, 4.669, -15.933], [-18.544, 2.428, -15.939], [-8.54, 1.927, -15.949], [-13.521, 5.188, -15.923], [-11.018, 2.326, -14.575], [-11.038, 4.776, -14.578], [-14.832, 1.85, -14.362], [-7.224, 5.239, -14.377], [-5.882, 1.72, -14.203], [-16.19, 5.38, -14.18], [-0.161, 5.37, -14.051], [-1.834, 1.726, -14.054], [-3.847, 0.389, -13.704], [-18.221, 1.042, -13.701], [-14.019, 2.836, -12.193], [-8.043, 4.264, -12.205], [-10.084, 2.755, -12.2], [-11.976, 4.347, -12.198], [-6.04, 2.866, -12.04], [-16.025, 4.23, -12.024], [-4.034, 4.304, -11.982], [-18.031, 2.794, -11.969], [-2.002, 2.894, -11.94], [0.006, 4.207, -11.934], [-8.034, 5.636, -10.131], [-14.029, 1.46, -10.124], [-10.024, 1.403, -10.123], [-12.042, 0.017, -10.121], [-6.034, 1.41, -10.054], [-16.031, 5.688, -10.044], [-20.05, 0.023, -9.991], [-2.022, 1.4, -9.996], [-4.031, 5.674, -9.962], [-18.037, 1.419, -9.955], [-10.034, 2.819, -8.077], [-12.031, 4.276, -8.077], [-14.025, 2.826, -8.059], [-8.042, 4.271, -8.063], [-6.054, 2.821, -8.036], [-16.014, 4.273, -8.032], [0.001, 4.255, -8.011], [-2.008, 2.84, -8.012], [-4.035, 4.227, -7.995], [-18.036, 2.87, -7.993], [-14.047, 1.419, -6.02], [-10.033, 1.419, -6.02], [-6.02, 1.419, -6.02], [-2.007, 1.419, -6.02], [-18.06, 1.419, -6.02], [-12.04, 0.0, -6.02], [-8.027, 0.0, -6.02], [-4.013, 0.0, -6.02], [0.0, 0.0, -6.02], [-16.053, 0.0, -6.02], [-12.04, 4.257, -4.013], [-8.027, 4.257, -4.013], [-4.013, 4.257, -4.013], [0.0, 4.257, -4.013], [-16.053, 4.257, -4.013], [-10.033, 2.838, -4.013], [-6.02, 2.838, -4.013], [-2.007, 2.838, -4.013], [-18.06, 2.838, -4.013], [-14.047, 2.838, -4.013], [-10.033, 1.419, -2.007], [-6.02, 1.419, -2.007], [-2.007, 1.419, -2.007], [-18.06, 1.419, -2.007], [-14.047, 1.419, -2.007], [-8.027, 0.0, -2.007], [-4.013, 0.0, -2.007], [0.0, 0.0, -2.007], [-16.053, 0.0, -2.007], [-12.04, 0.0, -2.007], [-8.027, 4.257, 0.0], [-4.013, 4.257, 0.0], [0.0, 4.257, 0.0], [-16.053, 4.257, 0.0], [-12.04, 4.257, 0.0], [-6.02, 2.838, 0.0], [-2.007, 2.838, 0.0], [-18.06, 2.838, 0.0], [-14.047, 2.838, 0.0], [-10.033, 2.838, 0.0], [-6.02, 1.419, 2.007], [-2.007, 1.419, 2.007], [-18.06, 1.419, 2.007], [-14.047, 1.419, 2.007], [-10.033, 1.419, 2.007], [-4.013, 0.0, 2.007], [0.0, 0.0, 2.007], [-16.053, 0.0, 2.007], [-12.04, 0.0, 2.007], [-8.027, 0.0, 2.007], [-4.013, 4.257, 4.013], [0.0, 4.257, 4.013], [-16.053, 4.257, 4.013], [-12.04, 4.257, 4.013], [-8.027, 4.257, 4.013], [-2.007, 2.838, 4.013], [-18.06, 2.838, 4.013], [-14.047, 2.838, 4.013], [-10.033, 2.838, 4.013], [-6.02, 2.838, 4.013], [-2.007, 1.419, 6.02], [-18.06, 1.419, 6.02], [-14.047, 1.419, 6.02], [-10.033, 1.419, 6.02], [-6.02, 1.419, 6.02], [0.0, 0.0, 6.02], [-16.053, 0.0, 6.02], [-12.04, 0.0, 6.02], [-8.027, 0.0, 6.02], [-4.013, 0.0, 6.02], [-12.061, 4.236, 8.0], [-10.035, 2.847, 8.001], [-8.018, 4.253, 8.019], [-6.009, 2.836, 8.025], [-4.0, 4.256, 8.036], [-14.073, 2.826, 8.042], [-1.993, 2.828, 8.048], [-16.071, 4.273, 8.048], [-18.066, 2.83, 8.063], [-20.059, 4.278, 8.07], [-10.05, 1.391, 9.963], [-12.053, 5.657, 9.985], [-8.028, 5.675, 10.018], [-6.017, 1.415, 10.028], [-4.021, 5.654, 10.064], [-14.053, 1.414, 10.066], [-2.001, 1.412, 10.074], [-16.074, 0.003, 10.08], [-20.046, 0.004, 10.126], [-18.064, 1.475, 10.139], [-10.034, 2.778, 11.957], [-12.017, 4.256, 11.985], [-8.072, 4.211, 11.989], [-1.996, 2.872, 12.06], [-6.091, 2.787, 12.06], [-15.992, 4.259, 12.091], [-4.044, 4.226, 12.082], [-14.002, 2.831, 12.087], [-0.011, 4.337, 12.217], [-18.056, 2.873, 12.221], [-12.074, 0.141, 13.891], [-9.945, 1.336, 13.949], [-15.836, 0.135, 13.999], [-6.235, 1.21, 13.973], [-4.075, 0.088, 14.012], [-2.098, 1.622, 14.167], [-18.007, 1.343, 14.204], [-8.192, 5.301, 14.176], [-0.163, 0.031, 14.378], [-13.917, 1.739, 14.306], [-1.606, 3.708, 16.059], [-9.296, 3.019, 15.938], [-12.083, 4.396, 16.09], [-4.641, 4.691, 16.351], [-15.356, 4.648, 16.346], [-6.229, 2.315, 16.351], [-16.877, 2.217, 16.483], [-0.479, 0.77, 17.245], [-18.152, 4.66, 18.205], [-13.316, 1.967, 18.019], [-8.171, 5.012, 18.171], [-3.222, 2.103, 18.362], [-8.166, 2.145, 18.508], [-13.335, 4.831, 18.538], [-2.975, 4.94, 18.664], [-10.74, 3.5, 18.513], [-5.602, 0.639, 18.683], [-0.633, 3.396, 18.829], [-15.823, 0.567, 18.754], [-18.326, 1.872, 18.896], [-10.765, 0.673, 19.291], [-5.672, 3.512, 19.64], [-15.754, 3.381, 19.712], [-0.644, 0.523, 20.135], [-12.368, 3.474, 20.981], [-7.31, 0.676, 21.019], [-2.295, 3.438, 21.225], [-17.388, 0.541, 21.252], [-14.074, 0.596, 21.044], [-9.083, 3.457, 20.977], [-3.991, 0.546, 21.17], [-19.05, 3.416, 21.27], [-15.736, 3.458, 22.738], [-10.704, 0.618, 22.496], [-5.666, 3.424, 22.662], [-0.664, 0.59, 23.023], [-13.211, 2.061, 23.37], [-8.19, 4.847, 23.344], [-3.199, 1.985, 23.56], [-18.211, 4.864, 23.621], [-13.2, 4.895, 23.461], [-8.194, 2.007, 23.434], [-3.195, 4.811, 23.679], [-18.206, 2.039, 23.74], [-15.673, 0.64, 24.36], [-10.696, 3.448, 24.129], [-5.721, 0.556, 24.331], [-0.678, 3.425, 24.493]]}, "structure_relaxed_in_r2scan": {"lattice_angstrom": [[0.0, 5.676, 0.0], [-20.067, 0.0, 0.0], [0.308, -0.104, 44.709]], "species": ["Sn", "Sn", "Sn", "Sn", "Sn", "Sn", "Sn", "Sn", "Sn", "Sn", "Sn", "Sn", "Nb", "Nb", "Nb", "Nb", "Nb", "Nb", "Nb", "Nb", "Sn", "Sn", "Sn", "Sn", "Ge", "Ge", "Ge", "Ge", "Ge", "Ge", "Ge", "Ge", "Ge", "Ge", "Ge", "Ge", "Ge", "Ge", "Ge", "Ge", "Ge", "Ge", "Ge", "Ge", "Ge", "Ge", "Ge", "Ge", "Ge", "Ge", "Ge", "Ge", "Ge", "Ge", "Ge", "Ge", "Ge", "Ge", "Ge", "Ge", "Ge", "Ge", "Ge", "Ge", "Ge", "Ge", "Ge", "Ge", "Ge", "Ge", "Ge", "Ge", "Ge", "Ge", "Ge", "Ge", "Ge", "Ge", "Ge", "Ge", "Ge", "Ge", "Ge", "Ge", "Ge", "Ge", "Ge", "Ge", "Ge", "Ge", "Ge", "Ge", "Ge", "Ge", "Ge", "Ge", "Ge", "Ge", "Ge", "Ge", "Ge", "Ge", "Ge", "Ge", "Ge", "Ge", "Ge", "Ge", "Ge", "Ge", "Ge", "Ge", "Ge", "Ge", "Ge", "Ge", "Ge", "Ge", "Ge", "Ge", "Ge", "Ge", "Ge", "Ge", "Ge", "Ge", "Ge", "Ge", "Ge", "Ge", "Ge", "Ge", "Ge", "Ge", "Ge", "Ge", "Ge", "Ge", "Ge", "Ge", "Ge", "Ge", "Ge", "Ge", "Ge", "Ge", "Ge", "Ge", "Ge", "Ge", "Ge", "Ge", "Ge", "Ge", "Ge", "Ge", "Ge", "Ge", "Ge", "Ge", "Ge", "Ge", "Ge", "Ge", "Ge", "Ge", "Ge", "Ge", "Ge", "Ge", "Ge", "Ge", "Ge", "Ge", "Sn", "Sn", "Sn", "Sn", "Sn", "Sn", "Sn", "Sn", "Sn", "Sn", "Sn", "Sn", "Nb", "Nb", "Nb", "Nb", "Nb", "Nb", "Nb", "Nb", "Sn", "Sn", "Sn", "Sn", "Sn", "Sn", "Sn", "Sn", "Sn", "Sn", "Sn", "Sn", "Sn", "Sn", "Sn", "Sn", "Nb", "Nb", "Nb", "Nb", "Nb", "Nb", "Nb", "Nb", "Sn", "Sn", "Sn", "Sn"], "cartesian_positions_angstrom": [[-12.744, 0.796, -18.92], [-9.3, 0.633, -18.913], [-14.319, 3.624, -18.884], [-4.518, 3.39, -18.726], [-7.752, 3.474, -18.887], [-17.551, 3.694, -18.699], [-19.319, 0.753, -18.632], [-2.754, 0.657, -18.656], [-11.032, 3.549, -17.589], [-15.973, 0.9, -17.346], [-6.096, 0.521, -17.36], [-1.0, 3.541, -17.15], [-11.032, 0.71, -16.589], [-1.008, 0.703, -16.382], [-13.385, 2.285, -16.401], [-8.676, 4.81, -16.403], [-15.898, 3.705, -16.318], [-6.164, 3.39, -16.329], [-18.388, 5.244, -16.095], [-3.681, 1.839, -16.106], [-3.528, 4.624, -15.801], [-18.537, 2.46, -15.79], [-8.507, 1.888, -15.837], [-13.555, 5.208, -15.839], [-11.019, 2.303, -14.502], [-11.048, 4.791, -14.502], [-14.915, 1.89, -14.326], [-7.15, 5.206, -14.329], [-5.882, 1.716, -14.158], [-16.185, 5.381, -14.154], [-0.235, 5.304, -14.052], [-1.77, 1.788, -14.058], [-3.814, 0.522, -13.578], [-18.258, 0.884, -13.565], [-14.051, 2.847, -12.173], [-8.018, 4.248, -12.176], [-10.08, 2.76, -12.167], [-11.991, 4.335, -12.166], [-6.028, 2.851, -11.989], [-16.042, 4.243, -11.986], [-4.026, 4.293, -11.988], [-18.044, 2.8, -11.99], [-2.004, 2.883, -11.91], [-0.003, 4.203, -11.908], [-8.037, 5.634, -10.11], [-14.034, 1.46, -10.108], [-10.023, 1.4, -10.099], [-12.048, 0.02, -10.099], [-6.02, 1.383, -10.024], [-16.051, 5.711, -10.023], [-20.043, 0.032, -9.982], [-2.029, 1.384, -9.981], [-4.022, 5.655, -9.956], [-18.049, 1.438, -9.956], [-10.036, 2.825, -8.067], [-12.036, 4.27, -8.066], [-14.03, 2.833, -8.053], [-8.041, 4.262, -8.054], [-6.051, 2.82, -8.028], [-16.022, 4.274, -8.027], [-0.002, 4.258, -8.008], [-2.004, 2.836, -8.009], [-4.029, 4.215, -7.989], [-18.043, 2.879, -7.99], [-14.047, 1.419, -6.02], [-10.033, 1.419, -6.02], [-6.02, 1.419, -6.02], [-2.007, 1.419, -6.02], [-18.06, 1.419, -6.02], [-12.04, 0.0, -6.02], [-8.027, 0.0, -6.02], [-4.013, 0.0, -6.02], [0.0, 0.0, -6.02], [-16.053, 0.0, -6.02], [-12.04, 4.257, -4.013], [-8.027, 4.257, -4.013], [-4.013, 4.257, -4.013], [0.0, 4.257, -4.013], [-16.053, 4.257, -4.013], [-10.033, 2.838, -4.013], [-6.02, 2.838, -4.013], [-2.007, 2.838, -4.013], [-18.06, 2.838, -4.013], [-14.047, 2.838, -4.013], [-10.033, 1.419, -2.007], [-6.02, 1.419, -2.007], [-2.007, 1.419, -2.007], [-18.06, 1.419, -2.007], [-14.047, 1.419, -2.007], [-8.027, 0.0, -2.007], [-4.013, 0.0, -2.007], [0.0, 0.0, -2.007], [-16.053, 0.0, -2.007], [-12.04, 0.0, -2.007], [-8.027, 4.257, 0.0], [-4.013, 4.257, 0.0], [0.0, 4.257, 0.0], [-16.053, 4.257, 0.0], [-12.04, 4.257, 0.0], [-6.02, 2.838, 0.0], [-2.007, 2.838, 0.0], [-18.06, 2.838, 0.0], [-14.047, 2.838, 0.0], [-10.033, 2.838, 0.0], [-6.02, 1.419, 2.007], [-2.007, 1.419, 2.007], [-18.06, 1.419, 2.007], [-14.047, 1.419, 2.007], [-10.033, 1.419, 2.007], [-4.013, 0.0, 2.007], [0.0, 0.0, 2.007], [-16.053, 0.0, 2.007], [-12.04, 0.0, 2.007], [-8.027, 0.0, 2.007], [-4.013, 4.257, 4.013], [0.0, 4.257, 4.013], [-16.053, 4.257, 4.013], [-12.04, 4.257, 4.013], [-8.027, 4.257, 4.013], [-2.007, 2.838, 4.013], [-18.06, 2.838, 4.013], [-14.047, 2.838, 4.013], [-10.033, 2.838, 4.013], [-6.02, 2.838, 4.013], [-2.007, 1.419, 6.02], [-18.06, 1.419, 6.02], [-14.047, 1.419, 6.02], [-10.033, 1.419, 6.02], [-6.02, 1.419, 6.02], [0.0, 0.0, 6.02], [-16.053, 0.0, 6.02], [-12.04, 0.0, 6.02], [-8.027, 0.0, 6.02], [-4.013, 0.0, 6.02], [-12.051, 4.233, 7.993], [-10.022, 2.855, 7.99], [-8.006, 4.254, 8.017], [-5.999, 2.838, 8.02], [-3.992, 4.253, 8.032], [-14.059, 2.825, 8.044], [-1.987, 2.827, 8.05], [-16.055, 4.267, 8.042], [-18.054, 2.836, 8.058], [-20.053, 4.27, 8.062], [-10.032, 1.392, 9.937], [-12.028, 5.666, 9.963], [-8.008, 5.692, 10.004], [-5.993, 1.414, 10.016], [-4.008, 5.654, 10.054], [-14.031, 1.407, 10.068], [-1.994, 1.405, 10.072], [-16.054, 0.004, 10.067], [-20.032, 0.008, 10.105], [-18.043, 1.458, 10.116], [-9.995, 2.797, 11.914], [-11.986, 4.26, 11.954], [-8.036, 4.228, 11.967], [-1.99, 2.86, 12.064], [-6.069, 2.8, 12.034], [-15.969, 4.252, 12.076], [-4.021, 4.234, 12.076], [-13.975, 2.843, 12.083], [0.015, 4.294, 12.158], [-18.028, 2.846, 12.198], [-12.051, 0.176, 13.828], [-9.879, 1.295, 13.849], [-15.802, 0.136, 13.982], [-6.218, 1.227, 13.942], [-4.05, 0.114, 13.999], [-2.049, 1.605, 14.179], [-17.994, 1.309, 14.188], [-8.137, 5.266, 14.18], [-0.141, -0.008, 14.291], [-13.884, 1.754, 14.31], [-1.522, 3.754, 15.996], [-9.344, 2.951, 15.859], [-11.99, 4.415, 16.013], [-4.607, 4.689, 16.325], [-15.388, 4.587, 16.296], [-6.182, 2.343, 16.321], [-16.938, 2.225, 16.459], [-0.629, 0.802, 17.214], [-18.194, 4.662, 18.143], [-13.484, 2.003, 17.677], [-8.088, 4.969, 18.01], [-3.277, 2.151, 18.251], [-8.155, 2.151, 18.441], [-13.379, 4.816, 18.429], [-2.991, 4.945, 18.665], [-10.724, 3.496, 18.485], [-5.613, 0.646, 18.651], [-0.669, 3.425, 18.864], [-15.866, 0.541, 18.704], [-18.406, 1.88, 18.824], [-10.793, 0.676, 18.692], [-5.685, 3.51, 19.642], [-15.772, 3.354, 19.658], [-0.737, 0.592, 20.092], [-12.405, 3.45, 20.885], [-7.34, 0.624, 21.0], [-2.374, 3.453, 21.211], [-17.426, 0.598, 21.234], [-14.066, 0.619, 20.976], [-9.092, 3.455, 20.918], [-4.015, 0.569, 21.161], [-19.058, 3.419, 21.258], [-15.774, 3.483, 22.596], [-10.722, 0.609, 22.77], [-5.686, 3.416, 22.572], [-0.693, 0.604, 22.969], [-13.218, 2.08, 23.341], [-8.23, 4.817, 23.34], [-3.229, 1.996, 23.598], [-18.226, 4.879, 23.628], [-13.229, 4.9, 23.378], [-8.216, 1.998, 23.37], [-3.24, 4.832, 23.641], [-18.221, 2.042, 23.68], [-15.683, 0.652, 24.384], [-10.726, 3.449, 24.221], [-5.761, 0.562, 24.372], [-0.703, 3.441, 24.451]]}}, {"contact_face": "(010)", "contact_strains_percent": [6.0, -1.9], "area_angstrom2": 113.9, "formula": "Ge128Nb19Sn44", "electron_barrier_eV": 0.61, "hole_barrier_eV": 0.04, "interface_energy_J_per_m2": 0.85, "rough_electron_barriers_at_the_semiconductors_upper_and_lower_faces_from_the_field_in_its_middle_eV": [0.77, 0.45], "k_mesh": [4, 2, 1], "largest_force_eV_per_angstrom": 0.179, "relaxation_settled": true, "thickest_mixed_layer_angstrom": 2.0, "contact_atoms": 63, "contact_atoms_over_3.6_angstrom_from_the_semiconductors": 36, "structure_from_the_learned_potential": {"lattice_angstrom": [[-8.027, 5.676, 0.0], [-4.013, -11.351, 0.0], [2.6, 3.424, 38.914]], "species": ["Sn", "Sn", "Ge", "Sn", "Sn", "Sn", "Sn", "Sn", "Sn", "Nb", "Nb", "Nb", "Nb", "Sn", "Sn", "Sn", "Ge", "Ge", "Ge", "Ge", "Ge", "Ge", "Sn", "Ge", "Ge", "Ge", "Ge", "Ge", "Ge", "Ge", "Ge", "Ge", "Ge", "Ge", "Ge", "Ge", "Ge", "Ge", "Ge", "Ge", "Ge", "Ge", "Ge", "Ge", "Ge", "Ge", "Ge", "Ge", "Ge", "Ge", "Ge", "Ge", "Ge", "Ge", "Ge", "Ge", "Ge", "Ge", "Ge", "Ge", "Ge", "Ge", "Ge", "Ge", "Ge", "Ge", "Ge", "Ge", "Ge", "Ge", "Ge", "Ge", "Ge", "Ge", "Ge", "Ge", "Ge", "Ge", "Ge", "Ge", "Ge", "Ge", "Ge", "Ge", "Ge", "Ge", "Ge", "Ge", "Ge", "Ge", "Ge", "Ge", "Ge", "Ge", "Ge", "Ge", "Ge", "Ge", "Ge", "Ge", "Ge", "Ge", "Ge", "Ge", "Ge", "Ge", "Ge", "Ge", "Ge", "Ge", "Ge", "Ge", "Ge", "Ge", "Ge", "Ge", "Ge", "Ge", "Ge", "Ge", "Ge", "Ge", "Ge", "Ge", "Ge", "Ge", "Ge", "Ge", "Ge", "Ge", "Ge", "Ge", "Ge", "Ge", "Ge", "Ge", "Ge", "Ge", "Ge", "Ge", "Ge", "Ge", "Ge", "Ge", "Sn", "Sn", "Sn", "Nb", "Sn", "Sn", "Nb", "Nb", "Sn", "Sn", "Sn", "Sn", "Sn", "Sn", "Sn", "Sn", "Sn", "Sn", "Nb", "Nb", "Nb", "Nb", "Sn", "Sn", "Sn", "Sn", "Sn", "Nb", "Nb", "Nb", "Nb", "Sn", "Sn", "Sn", "Sn", "Sn", "Sn", "Sn", "Sn", "Sn", "Sn", "Sn", "Sn", "Nb", "Nb", "Nb", "Nb"], "cartesian_positions_angstrom": [[-5.926, 3.36, -16.25], [-7.978, -2.366, -16.022], [-6.054, 2.345, -13.688], [-2.925, -2.386, -15.367], [-4.93, -7.981, -15.316], [-7.539, -5.476, -14.489], [-8.905, 0.917, -14.401], [-10.501, -4.893, -14.4], [-4.97, -0.091, -14.325], [-7.553, -8.754, -14.394], [-10.331, -1.624, -14.356], [-5.673, -2.971, -14.391], [-8.248, 3.799, -14.294], [-1.804, 0.442, -13.986], [-4.012, -5.15, -13.874], [-7.91, -1.47, -12.602], [-1.868, -2.782, -12.282], [-4.038, -1.514, -12.094], [-10.176, -3.109, -12.173], [-8.27, -7.009, -12.266], [-6.158, -8.544, -12.095], [-4.086, -7.172, -11.982], [-7.066, 3.935, -11.665], [-5.864, -3.212, -11.885], [-7.988, -0.031, -10.228], [-4.164, 0.081, -10.161], [-6.17, 1.632, -10.222], [-8.003, 5.71, -9.931], [-1.93, -4.221, -10.191], [-2.065, 1.387, -10.092], [-9.986, -4.248, -9.999], [-8.012, -5.771, -10.081], [-3.908, -5.712, -10.005], [-5.986, -4.417, -9.846], [-4.03, -1.361, -8.103], [-8.001, -1.352, -8.101], [-6.025, -8.542, -8.057], [-2.015, -2.839, -8.094], [-6.055, 2.789, -8.037], [-8.028, 4.251, -7.975], [-9.976, -2.804, -8.012], [-8.06, -7.141, -8.029], [-3.988, -7.123, -8.008], [-6.019, -2.811, -7.996], [-6.02, -4.257, -6.02], [-6.02, 1.419, -6.02], [-2.007, -4.257, -6.02], [-2.007, 1.419, -6.02], [-10.033, -4.257, -6.02], [-4.013, 0.0, -6.02], [-8.027, -5.676, -6.02], [0.0, 0.0, -6.02], [-4.013, -5.676, -6.02], [-8.027, 0.0, -6.02], [-4.013, -1.419, -4.013], [-8.027, -7.095, -4.013], [-8.027, 4.257, -4.013], [-4.013, -7.095, -4.013], [-8.027, -1.419, -4.013], [-6.02, -8.514, -4.013], [-6.02, -2.838, -4.013], [-10.033, -2.838, -4.013], [-2.007, -2.838, -4.013], [-6.02, 2.838, -4.013], [-2.007, 1.419, -2.007], [-6.02, -4.257, -2.007], [-10.033, -4.257, -2.007], [-2.007, -4.257, -2.007], [-6.02, 1.419, -2.007], [-4.013, -5.676, -2.007], [-4.013, 0.0, -2.007], [-8.027, 0.0, -2.007], [0.0, 0.0, -2.007], [-8.027, -5.676, -2.007], [-4.013, -7.095, 0.0], [-4.013, -1.419, 0.0], [-8.027, -1.419, 0.0], [-8.027, 4.257, 0.0], [-8.027, -7.095, 0.0], [-2.007, -2.838, 0.0], [-6.02, -8.514, 0.0], [-6.02, 2.838, 0.0], [-10.033, -2.838, 0.0], [-6.02, -2.838, 0.0], [-2.007, -4.257, 2.007], [-2.007, 1.419, 2.007], [-6.02, 1.419, 2.007], [-10.033, -4.257, 2.007], [-6.02, -4.257, 2.007], [0.0, 0.0, 2.007], [-4.013, -5.676, 2.007], [-8.027, -5.676, 2.007], [-8.027, 0.0, 2.007], [-4.013, 0.0, 2.007], [-8.027, 4.257, 4.013], [-4.013, -7.095, 4.013], [-8.027, -7.095, 4.013], [-8.027, -1.419, 4.013], [-4.013, -1.419, 4.013], [-10.033, -2.838, 4.013], [-2.007, -2.838, 4.013], [-6.02, -2.838, 4.013], [-6.02, 2.838, 4.013], [-6.02, -8.514, 4.013], [-10.033, -4.257, 6.02], [-2.007, -4.257, 6.02], [-6.02, -4.257, 6.02], [-6.02, 1.419, 6.02], [-2.007, 1.419, 6.02], [-8.027, 0.0, 6.02], [0.0, 0.0, 6.02], [-4.013, 0.0, 6.02], [-8.027, -5.676, 6.02], [-4.013, -5.676, 6.02], [-8.036, -7.085, 8.012], [-8.029, 4.238, 8.004], [-6.009, -2.818, 8.024], [-8.03, -1.411, 8.052], [-4.016, -7.095, 8.051], [-6.029, -8.519, 8.052], [-2.011, -2.86, 8.034], [-10.04, -2.849, 8.062], [-6.021, 2.825, 8.026], [-4.003, -1.395, 8.071], [-5.969, -4.227, 10.028], [-8.032, -5.607, 9.977], [-8.02, 5.672, 9.98], [-2.006, 1.397, 10.07], [-8.015, -0.057, 10.122], [-2.021, -4.315, 10.025], [-4.04, -5.726, 10.096], [-10.083, -4.185, 10.147], [-6.033, 1.407, 10.043], [-4.02, -0.023, 10.146], [-7.946, -7.218, 11.845], [-8.013, -1.673, 12.063], [-8.089, 4.336, 12.024], [-5.859, -3.024, 12.22], [-2.007, -2.83, 11.963], [-5.892, -8.625, 12.178], [-6.08, 2.905, 12.007], [-10.2, -2.862, 12.31], [-4.1, -6.82, 12.35], [-3.898, -1.244, 12.348], [-7.633, -5.077, 13.431], [-4.446, -10.744, 13.92], [-2.286, -4.422, 14.082], [-5.01, -5.261, 14.568], [-8.236, -0.773, 14.607], [-5.895, 1.04, 13.938], [-9.858, -3.954, 14.753], [-3.259, 0.185, 14.746], [-6.994, -8.122, 14.892], [-9.939, -6.802, 15.031], [-4.83, -2.412, 15.042], [-1.326, -1.95, 15.596], [-3.439, -7.486, 15.511], [-7.342, -4.517, 16.366], [-10.924, -4.971, 17.264], [-8.804, 0.725, 17.348], [-3.763, -4.238, 17.207], [-5.839, -9.874, 17.146], [-9.065, -2.392, 17.087], [-7.044, 3.158, 17.242], [-5.633, -6.683, 17.11], [-3.624, -1.062, 17.252], [-5.265, 1.11, 16.803], [-8.333, -7.358, 17.974], [-6.34, -1.795, 17.983], [-3.326, -7.42, 18.814], [-1.319, -1.773, 18.88], [-6.027, -8.153, 19.598], [-4.024, -2.509, 19.653], [-6.634, 4.625, 19.62], [-8.642, -1.095, 19.661], [-8.854, -4.176, 19.546], [-6.81, 1.533, 19.724], [-5.844, -5.029, 19.572], [-3.822, 0.567, 19.688], [-4.33, -10.271, 20.38], [-2.321, -4.654, 20.412], [-8.354, -7.475, 21.286], [-6.291, -1.725, 21.276], [-7.94, 3.391, 21.984], [-9.863, -2.325, 22.046], [-4.794, -6.935, 21.974], [-2.808, -1.301, 22.07], [-10.061, -5.391, 22.045], [-8.045, 0.316, 22.114], [-2.644, 1.804, 22.058], [-4.631, -3.876, 22.066]]}, "structure_relaxed_in_r2scan": {"lattice_angstrom": [[-8.027, 5.676, 0.0], [-4.013, -11.351, 0.0], [2.67, 3.394, 38.919]], "species": ["Sn", "Sn", "Ge", "Sn", "Sn", "Sn", "Sn", "Sn", "Sn", "Nb", "Nb", "Nb", "Nb", "Sn", "Sn", "Sn", "Ge", "Ge", "Ge", "Ge", "Ge", "Ge", "Sn", "Ge", "Ge", "Ge", "Ge", "Ge", "Ge", "Ge", "Ge", "Ge", "Ge", "Ge", "Ge", "Ge", "Ge", "Ge", "Ge", "Ge", "Ge", "Ge", "Ge", "Ge", "Ge", "Ge", "Ge", "Ge", "Ge", "Ge", "Ge", "Ge", "Ge", "Ge", "Ge", "Ge", "Ge", "Ge", "Ge", "Ge", "Ge", "Ge", "Ge", "Ge", "Ge", "Ge", "Ge", "Ge", "Ge", "Ge", "Ge", "Ge", "Ge", "Ge", "Ge", "Ge", "Ge", "Ge", "Ge", "Ge", "Ge", "Ge", "Ge", "Ge", "Ge", "Ge", "Ge", "Ge", "Ge", "Ge", "Ge", "Ge", "Ge", "Ge", "Ge", "Ge", "Ge", "Ge", "Ge", "Ge", "Ge", "Ge", "Ge", "Ge", "Ge", "Ge", "Ge", "Ge", "Ge", "Ge", "Ge", "Ge", "Ge", "Ge", "Ge", "Ge", "Ge", "Ge", "Ge", "Ge", "Ge", "Ge", "Ge", "Ge", "Ge", "Ge", "Ge", "Ge", "Ge", "Ge", "Ge", "Ge", "Ge", "Ge", "Ge", "Ge", "Ge", "Ge", "Ge", "Ge", "Ge", "Ge", "Ge", "Ge", "Sn", "Sn", "Sn", "Nb", "Sn", "Sn", "Nb", "Nb", "Sn", "Sn", "Sn", "Sn", "Sn", "Sn", "Sn", "Sn", "Sn", "Sn", "Nb", "Nb", "Nb", "Nb", "Sn", "Sn", "Sn", "Sn", "Sn", "Nb", "Nb", "Nb", "Nb", "Sn", "Sn", "Sn", "Sn", "Sn", "Sn", "Sn", "Sn", "Sn", "Sn", "Sn", "Sn", "Nb", "Nb", "Nb", "Nb"], "cartesian_positions_angstrom": [[-5.987, 3.42, -16.196], [-8.018, -2.297, -16.016], [-6.15, 2.307, -13.644], [-2.992, -2.35, -15.344], [-4.979, -7.94, -15.269], [-7.567, -5.472, -14.47], [-8.91, 0.974, -14.432], [-10.511, -4.782, -14.36], [-5.009, -0.057, -14.363], [-7.609, -8.655, -14.296], [-10.36, -1.521, -14.316], [-5.723, -2.928, -14.347], [-8.327, 3.873, -14.279], [-1.822, 0.549, -13.872], [-4.106, -5.143, -13.847], [-7.929, -1.5, -12.542], [-1.845, -2.688, -12.255], [-4.083, -1.539, -12.078], [-10.156, -3.116, -12.117], [-8.295, -7.022, -12.225], [-6.103, -8.51, -12.055], [-4.019, -7.175, -11.941], [-7.05, 3.986, -11.647], [-5.871, -3.249, -11.854], [-7.984, -0.035, -10.201], [-4.169, 0.09, -10.161], [-6.169, 1.636, -10.215], [-8.003, 5.714, -9.891], [-1.922, -4.206, -10.198], [-2.056, 1.383, -10.085], [-9.973, -4.281, -9.96], [-7.993, -5.786, -10.057], [-3.882, -5.717, -9.985], [-5.963, -4.439, -9.815], [-4.03, -1.363, -8.103], [-7.998, -1.364, -8.089], [-6.012, -8.547, -8.047], [-2.017, -2.837, -8.092], [-6.046, 2.792, -8.031], [-8.027, 4.237, -7.96], [-9.967, -2.808, -8.002], [-8.046, -7.155, -8.014], [-3.977, -7.13, -7.994], [-6.014, -2.808, -7.99], [-6.02, -4.257, -6.02], [-6.02, 1.419, -6.02], [-2.007, -4.257, -6.02], [-2.007, 1.419, -6.02], [-10.033, -4.257, -6.02], [-4.013, 0.0, -6.02], [-8.027, -5.676, -6.02], [0.0, 0.0, -6.02], [-4.013, -5.676, -6.02], [-8.027, 0.0, -6.02], [-4.013, -1.419, -4.013], [-8.027, -7.095, -4.013], [-8.027, 4.257, -4.013], [-4.013, -7.095, -4.013], [-8.027, -1.419, -4.013], [-6.02, -8.514, -4.013], [-6.02, -2.838, -4.013], [-10.033, -2.838, -4.013], [-2.007, -2.838, -4.013], [-6.02, 2.838, -4.013], [-2.007, 1.419, -2.007], [-6.02, -4.257, -2.007], [-10.033, -4.257, -2.007], [-2.007, -4.257, -2.007], [-6.02, 1.419, -2.007], [-4.013, -5.676, -2.007], [-4.013, 0.0, -2.007], [-8.027, 0.0, -2.007], [0.0, 0.0, -2.007], [-8.027, -5.676, -2.007], [-4.013, -7.095, 0.0], [-4.013, -1.419, 0.0], [-8.027, -1.419, 0.0], [-8.027, 4.257, 0.0], [-8.027, -7.095, 0.0], [-2.007, -2.838, 0.0], [-6.02, -8.514, 0.0], [-6.02, 2.838, 0.0], [-10.033, -2.838, 0.0], [-6.02, -2.838, 0.0], [-2.007, -4.257, 2.007], [-2.007, 1.419, 2.007], [-6.02, 1.419, 2.007], [-10.033, -4.257, 2.007], [-6.02, -4.257, 2.007], [0.0, 0.0, 2.007], [-4.013, -5.676, 2.007], [-8.027, -5.676, 2.007], [-8.027, 0.0, 2.007], [-4.013, 0.0, 2.007], [-8.027, 4.257, 4.013], [-4.013, -7.095, 4.013], [-8.027, -7.095, 4.013], [-8.027, -1.419, 4.013], [-4.013, -1.419, 4.013], [-10.033, -2.838, 4.013], [-2.007, -2.838, 4.013], [-6.02, -2.838, 4.013], [-6.02, 2.838, 4.013], [-6.02, -8.514, 4.013], [-10.033, -4.257, 6.02], [-2.007, -4.257, 6.02], [-6.02, -4.257, 6.02], [-6.02, 1.419, 6.02], [-2.007, 1.419, 6.02], [-8.027, 0.0, 6.02], [0.0, 0.0, 6.02], [-4.013, 0.0, 6.02], [-8.027, -5.676, 6.02], [-4.013, -5.676, 6.02], [-8.036, -7.09, 8.003], [-8.035, 4.226, 7.992], [-6.015, -2.818, 8.01], [-8.028, -1.414, 8.049], [-4.009, -7.103, 8.045], [-6.025, -8.511, 8.041], [-2.015, -2.86, 8.023], [-10.032, -2.85, 8.055], [-6.02, 2.833, 8.019], [-4.008, -1.409, 8.056], [-5.971, -4.248, 9.996], [-8.044, -5.62, 9.972], [-8.023, 5.656, 9.964], [-2.004, 1.379, 10.039], [-8.006, -0.032, 10.103], [-2.011, -4.316, 10.004], [-4.038, -5.731, 10.083], [-10.096, -4.2, 10.125], [-6.017, 1.418, 10.027], [-4.018, -0.027, 10.116], [-7.95, -7.186, 11.89], [-8.044, -1.648, 12.023], [-8.087, 4.339, 12.026], [-5.876, -2.961, 12.115], [-2.002, -2.842, 11.94], [-5.887, -8.593, 12.106], [-6.072, 2.911, 12.012], [-10.21, -2.861, 12.266], [-4.083, -6.807, 12.352], [-3.876, -1.25, 12.32], [-7.582, -4.985, 13.399], [-4.443, -10.688, 13.924], [-2.28, -4.449, 14.048], [-5.004, -5.289, 14.597], [-8.23, -0.797, 14.602], [-5.904, 0.986, 13.887], [-9.834, -3.952, 14.72], [-3.27, 0.229, 14.708], [-6.898, -8.146, 14.932], [-9.961, -6.768, 15.062], [-4.768, -2.466, 15.028], [-1.346, -1.953, 15.599], [-3.421, -7.475, 15.513], [-7.375, -4.533, 16.362], [-10.946, -4.953, 17.261], [-8.803, 0.705, 17.368], [-3.766, -4.239, 17.255], [-5.811, -9.892, 17.174], [-9.07, -2.385, 17.1], [-7.054, 3.17, 17.246], [-5.644, -6.68, 17.112], [-3.661, -1.048, 17.223], [-5.268, 1.138, 16.745], [-8.336, -7.359, 17.95], [-6.347, -1.781, 17.904], [-3.336, -7.426, 18.81], [-1.335, -1.755, 18.879], [-6.041, -8.125, 19.611], [-4.042, -2.493, 19.662], [-6.63, 4.64, 19.613], [-8.644, -1.08, 19.685], [-8.841, -4.135, 19.565], [-6.842, 1.548, 19.76], [-5.866, -5.02, 19.603], [-3.811, 0.579, 19.677], [-4.318, -10.237, 20.398], [-2.321, -4.636, 20.44], [-8.334, -7.418, 21.333], [-6.306, -1.718, 21.303], [-7.928, 3.437, 21.972], [-9.916, -2.246, 22.086], [-4.768, -6.924, 21.97], [-2.793, -1.294, 22.063], [-10.036, -5.316, 22.071], [-8.018, 0.374, 22.16], [-2.644, 1.815, 22.061], [-4.639, -3.881, 22.111]]}}, {"contact_face": "(010)", "contact_strains_percent": [4.5, -0.4], "area_angstrom2": 113.9, "formula": "Ge130Nb20Sn44", "electron_barrier_eV": 0.57, "hole_barrier_eV": 0.08, "interface_energy_J_per_m2": 1.01, "k_mesh": [6, 2, 1], "largest_force_eV_per_angstrom": 0.052, "relaxation_settled": true, "thickest_mixed_layer_angstrom": 0.0, "contact_atoms": 64, "contact_atoms_over_3.6_angstrom_from_the_semiconductors": 40, "structure_from_the_learned_potential": {"lattice_angstrom": [[0.0, 5.676, 0.0], [-20.067, 0.0, 0.0], [-8.491, -2.683, 39.149]], "species": ["Sn", "Sn", "Sn", "Sn", "Sn", "Sn", "Sn", "Nb", "Nb", "Nb", "Sn", "Sn", "Nb", "Sn", "Sn", "Sn", "Ge", "Ge", "Ge", "Ge", "Ge", "Ge", "Ge", "Ge", "Ge", "Ge", "Ge", "Ge", "Ge", "Ge", "Ge", "Ge", "Ge", "Ge", "Ge", "Ge", "Ge", "Ge", "Ge", "Ge", "Ge", "Ge", "Ge", "Ge", "Ge", "Ge", "Ge", "Ge", "Ge", "Ge", "Ge", "Ge", "Ge", "Ge", "Ge", "Ge", "Ge", "Ge", "Ge", "Ge", "Ge", "Ge", "Ge", "Ge", "Ge", "Ge", "Ge", "Ge", "Ge", "Ge", "Ge", "Ge", "Ge", "Ge", "Ge", "Ge", "Ge", "Ge", "Ge", "Ge", "Ge", "Ge", "Ge", "Ge", "Ge", "Ge", "Ge", "Ge", "Ge", "Ge", "Ge", "Ge", "Ge", "Ge", "Ge", "Ge", "Ge", "Ge", "Ge", "Ge", "Ge", "Ge", "Ge", "Ge", "Ge", "Ge", "Ge", "Ge", "Ge", "Ge", "Ge", "Ge", "Ge", "Ge", "Ge", "Ge", "Ge", "Ge", "Ge", "Ge", "Ge", "Ge", "Ge", "Ge", "Ge", "Ge", "Ge", "Ge", "Ge", "Ge", "Ge", "Ge", "Ge", "Ge", "Ge", "Ge", "Ge", "Ge", "Ge", "Ge", "Ge", "Ge", "Ge", "Ge", "Ge", "Ge", "Sn", "Sn", "Sn", "Nb", "Nb", "Sn", "Sn", "Nb", "Nb", "Sn", "Sn", "Sn", "Sn", "Sn", "Sn", "Nb", "Nb", "Sn", "Sn", "Nb", "Nb", "Sn", "Sn", "Sn", "Sn", "Sn", "Sn", "Sn", "Nb", "Nb", "Nb", "Nb", "Sn", "Sn", "Sn", "Sn", "Sn", "Sn", "Sn", "Sn", "Nb", "Nb", "Sn", "Sn", "Nb", "Nb", "Sn", "Sn"], "cartesian_positions_angstrom": [[-16.556, 5.051, -16.908], [-4.818, 0.935, -16.406], [-14.559, 3.296, -15.733], [-9.676, 4.894, -15.458], [-19.761, 2.409, -15.537], [-3.022, 3.794, -14.733], [-6.132, 3.544, -14.922], [-2.151, 1.014, -14.694], [-7.194, 0.682, -14.43], [-17.328, 3.586, -14.482], [-13.121, 0.711, -14.428], [-16.251, 0.792, -14.198], [-12.052, 3.482, -14.409], [-9.712, 1.934, -14.087], [-19.729, 5.274, -14.195], [-4.548, 0.383, -13.356], [-13.861, 2.964, -12.274], [-7.856, 4.644, -12.29], [-2.017, 2.424, -12.296], [-16.013, 4.248, -12.219], [-12.032, 4.707, -12.088], [-18.107, 2.647, -12.129], [-9.968, 3.343, -11.904], [-6.334, 2.554, -12.149], [-0.095, 4.011, -11.899], [-4.145, 3.818, -11.852], [-14.046, 1.573, -10.17], [-15.989, 5.659, -10.163], [-9.964, 1.597, -10.078], [-8.029, 0.029, -10.052], [-18.044, 1.312, -10.092], [-2.044, 1.278, -10.08], [-12.019, 0.233, -10.004], [-0.015, 5.569, -10.013], [-6.032, 1.384, -9.97], [-4.068, 5.527, -10.003], [-14.049, 2.867, -8.062], [-18.034, 2.796, -8.081], [-12.038, 4.318, -8.072], [-16.045, 4.289, -8.081], [-2.012, 2.763, -8.074], [-8.037, 4.286, -8.039], [-10.033, 2.882, -8.002], [-6.034, 2.844, -8.007], [-20.065, 4.195, -8.0], [-4.004, 4.204, -7.966], [-14.047, 1.419, -6.02], [-10.033, 1.419, -6.02], [-6.02, 1.419, -6.02], [-2.007, 1.419, -6.02], [-18.06, 1.419, -6.02], [-12.04, 0.0, -6.02], [-8.027, 0.0, -6.02], [-4.013, 0.0, -6.02], [0.0, 0.0, -6.02], [-16.053, 0.0, -6.02], [-12.04, 4.257, -4.013], [-8.027, 4.257, -4.013], [-4.013, 4.257, -4.013], [0.0, 4.257, -4.013], [-16.053, 4.257, -4.013], [-10.033, 2.838, -4.013], [-6.02, 2.838, -4.013], [-2.007, 2.838, -4.013], [-18.06, 2.838, -4.013], [-14.047, 2.838, -4.013], [-10.033, 1.419, -2.007], [-6.02, 1.419, -2.007], [-2.007, 1.419, -2.007], [-18.06, 1.419, -2.007], [-14.047, 1.419, -2.007], [-8.027, 0.0, -2.007], [-4.013, 0.0, -2.007], [0.0, 0.0, -2.007], [-16.053, 0.0, -2.007], [-12.04, 0.0, -2.007], [-8.027, 4.257, 0.0], [-4.013, 4.257, 0.0], [0.0, 4.257, 0.0], [-16.053, 4.257, 0.0], [-12.04, 4.257, 0.0], [-6.02, 2.838, 0.0], [-2.007, 2.838, 0.0], [-18.06, 2.838, 0.0], [-14.047, 2.838, 0.0], [-10.033, 2.838, 0.0], [-6.02, 1.419, 2.007], [-2.007, 1.419, 2.007], [-18.06, 1.419, 2.007], [-14.047, 1.419, 2.007], [-10.033, 1.419, 2.007], [-4.013, 0.0, 2.007], [0.0, 0.0, 2.007], [-16.053, 0.0, 2.007], [-12.04, 0.0, 2.007], [-8.027, 0.0, 2.007], [-4.013, 4.257, 4.013], [0.0, 4.257, 4.013], [-16.053, 4.257, 4.013], [-12.04, 4.257, 4.013], [-8.027, 4.257, 4.013], [-2.007, 2.838, 4.013], [-18.06, 2.838, 4.013], [-14.047, 2.838, 4.013], [-10.033, 2.838, 4.013], [-6.02, 2.838, 4.013], [-2.007, 1.419, 6.02], [-18.06, 1.419, 6.02], [-14.047, 1.419, 6.02], [-10.033, 1.419, 6.02], [-6.02, 1.419, 6.02], [0.0, 0.0, 6.02], [-16.053, 0.0, 6.02], [-12.04, 0.0, 6.02], [-8.027, 0.0, 6.02], [-4.013, 0.0, 6.02], [-4.029, 4.22, 7.996], [-8.014, 4.195, 8.008], [-2.0, 2.856, 8.009], [-18.07, 2.883, 8.002], [-20.062, 4.298, 8.047], [-16.058, 4.304, 8.052], [-6.012, 2.75, 8.091], [-12.045, 4.276, 8.06], [-14.041, 2.867, 8.038], [-10.05, 2.802, 8.068], [-1.998, 1.419, 9.988], [-3.952, 5.549, 10.042], [-8.018, 5.538, 10.048], [-16.071, 0.217, 9.966], [-20.065, 0.063, 10.053], [-5.988, 1.282, 10.126], [-10.057, 1.26, 10.034], [-18.111, 1.596, 10.078], [-12.106, 5.611, 10.143], [-14.037, 1.53, 10.107], [-3.884, 3.94, 11.979], [-8.047, 3.907, 11.915], [-1.735, 2.64, 12.142], [-18.061, 3.336, 11.905], [-16.01, 4.71, 12.056], [-10.099, 2.503, 12.114], [-12.016, 4.162, 12.179], [-5.976, 2.488, 12.325], [-0.09, 4.675, 12.29], [-14.183, 2.939, 12.172], [-3.32, 0.486, 13.456], [-8.087, 5.484, 14.042], [-18.27, 2.079, 14.182], [-15.874, 3.691, 14.437], [-0.663, 0.698, 14.518], [-14.748, 0.944, 14.372], [-11.497, 0.974, 14.438], [-10.438, 3.91, 14.372], [-5.739, 1.212, 14.727], [-5.249, 4.08, 14.847], [-1.182, 3.498, 14.992], [-18.216, 5.047, 15.533], [-8.175, 2.536, 15.519], [-13.145, 3.835, 15.273], [-3.086, 1.031, 16.418], [-15.604, 5.067, 16.957], [-5.579, 2.47, 17.202], [-6.599, 5.367, 17.282], [-16.644, 2.238, 16.877], [-0.646, 5.195, 17.195], [-10.762, 2.47, 16.925], [-9.698, 5.323, 16.91], [-19.695, 2.27, 17.305], [-3.099, 3.848, 18.002], [-13.004, 0.437, 17.758], [-18.19, 5.302, 18.754], [-8.145, 2.438, 18.597], [-13.598, 3.105, 18.038], [-5.669, 3.844, 19.651], [-15.693, 1.157, 19.433], [-0.541, 3.798, 19.689], [-10.637, 1.022, 19.431], [-11.176, 3.907, 19.424], [-1.535, 0.978, 19.678], [-15.43, 4.112, 19.867], [-4.564, 0.936, 19.558], [-18.246, 2.312, 20.47], [-8.04, 5.613, 20.383], [-2.908, 4.145, 21.25], [-13.286, 0.945, 21.106], [-15.712, 2.404, 22.059], [-5.577, 5.232, 22.165], [-7.648, 2.945, 21.66], [-16.728, 5.289, 22.293], [-0.662, 2.295, 22.2], [-10.772, 5.268, 21.942], [-10.395, 2.417, 22.003], [-19.765, 5.163, 22.162]]}, "structure_relaxed_in_r2scan": {"lattice_angstrom": [[0.0, 5.676, 0.0], [-20.067, 0.0, 0.0], [-8.294, -2.805, 39.012]], "species": ["Sn", "Sn", "Sn", "Sn", "Sn", "Sn", "Sn", "Nb", "Nb", "Nb", "Sn", "Sn", "Nb", "Sn", "Sn", "Sn", "Ge", "Ge", "Ge", "Ge", "Ge", "Ge", "Ge", "Ge", "Ge", "Ge", "Ge", "Ge", "Ge", "Ge", "Ge", "Ge", "Ge", "Ge", "Ge", "Ge", "Ge", "Ge", "Ge", "Ge", "Ge", "Ge", "Ge", "Ge", "Ge", "Ge", "Ge", "Ge", "Ge", "Ge", "Ge", "Ge", "Ge", "Ge", "Ge", "Ge", "Ge", "Ge", "Ge", "Ge", "Ge", "Ge", "Ge", "Ge", "Ge", "Ge", "Ge", "Ge", "Ge", "Ge", "Ge", "Ge", "Ge", "Ge", "Ge", "Ge", "Ge", "Ge", "Ge", "Ge", "Ge", "Ge", "Ge", "Ge", "Ge", "Ge", "Ge", "Ge", "Ge", "Ge", "Ge", "Ge", "Ge", "Ge", "Ge", "Ge", "Ge", "Ge", "Ge", "Ge", "Ge", "Ge", "Ge", "Ge", "Ge", "Ge", "Ge", "Ge", "Ge", "Ge", "Ge", "Ge", "Ge", "Ge", "Ge", "Ge", "Ge", "Ge", "Ge", "Ge", "Ge", "Ge", "Ge", "Ge", "Ge", "Ge", "Ge", "Ge", "Ge", "Ge", "Ge", "Ge", "Ge", "Ge", "Ge", "Ge", "Ge", "Ge", "Ge", "Ge", "Ge", "Ge", "Ge", "Ge", "Ge", "Ge", "Sn", "Sn", "Sn", "Nb", "Nb", "Sn", "Sn", "Nb", "Nb", "Sn", "Sn", "Sn", "Sn", "Sn", "Sn", "Nb", "Nb", "Sn", "Sn", "Nb", "Nb", "Sn", "Sn", "Sn", "Sn", "Sn", "Sn", "Sn", "Nb", "Nb", "Nb", "Nb", "Sn", "Sn", "Sn", "Sn", "Sn", "Sn", "Sn", "Sn", "Nb", "Nb", "Sn", "Sn", "Nb", "Nb", "Sn", "Sn"], "cartesian_positions_angstrom": [[-15.036, 4.075, -16.064], [-4.914, 1.011, -16.476], [-14.516, 1.44, -14.958], [-9.777, 4.902, -15.436], [-20.042, 2.543, -15.548], [-3.24, 3.987, -14.971], [-6.255, 3.597, -15.026], [-2.358, 1.114, -14.745], [-7.281, 0.771, -14.487], [-17.791, 3.966, -14.379], [-12.054, 0.407, -13.909], [-17.262, 1.025, -14.33], [-12.269, 3.228, -14.357], [-9.635, 2.136, -14.046], [-20.198, 5.341, -14.122], [-4.701, 0.488, -13.37], [-14.0, 2.928, -12.206], [-7.838, 4.747, -12.285], [-2.104, 2.501, -12.384], [-16.075, 4.285, -12.235], [-12.036, 4.388, -11.805], [-17.922, 2.63, -12.01], [-9.849, 3.308, -11.729], [-6.309, 2.671, -12.137], [-0.02, 3.879, -11.902], [-4.144, 3.958, -11.864], [-14.08, 1.521, -10.142], [-16.005, 5.611, -10.141], [-9.934, 1.537, -9.999], [-7.978, 0.037, -10.01], [-18.044, 1.27, -10.001], [-2.041, 1.315, -10.14], [-12.025, 0.225, -9.927], [-0.015, 5.558, -10.075], [-6.009, 1.444, -9.981], [-4.055, 5.572, -9.979], [-14.053, 2.852, -8.056], [-18.047, 2.82, -8.058], [-12.043, 4.295, -8.036], [-16.041, 4.269, -8.061], [-2.0, 2.763, -8.09], [-8.017, 4.273, -8.023], [-10.025, 2.889, -7.976], [-6.007, 2.859, -7.997], [-20.076, 4.213, -8.019], [-3.983, 4.218, -7.964], [-14.047, 1.419, -6.02], [-10.033, 1.419, -6.02], [-6.02, 1.419, -6.02], [-2.007, 1.419, -6.02], [-18.06, 1.419, -6.02], [-12.04, 0.0, -6.02], [-8.027, 0.0, -6.02], [-4.013, 0.0, -6.02], [0.0, 0.0, -6.02], [-16.053, 0.0, -6.02], [-12.04, 4.257, -4.013], [-8.027, 4.257, -4.013], [-4.013, 4.257, -4.013], [0.0, 4.257, -4.013], [-16.053, 4.257, -4.013], [-10.033, 2.838, -4.013], [-6.02, 2.838, -4.013], [-2.007, 2.838, -4.013], [-18.06, 2.838, -4.013], [-14.047, 2.838, -4.013], [-10.033, 1.419, -2.007], [-6.02, 1.419, -2.007], [-2.007, 1.419, -2.007], [-18.06, 1.419, -2.007], [-14.047, 1.419, -2.007], [-8.027, 0.0, -2.007], [-4.013, 0.0, -2.007], [0.0, 0.0, -2.007], [-16.053, 0.0, -2.007], [-12.04, 0.0, -2.007], [-8.027, 4.257, 0.0], [-4.013, 4.257, 0.0], [0.0, 4.257, 0.0], [-16.053, 4.257, 0.0], [-12.04, 4.257, 0.0], [-6.02, 2.838, 0.0], [-2.007, 2.838, 0.0], [-18.06, 2.838, 0.0], [-14.047, 2.838, 0.0], [-10.033, 2.838, 0.0], [-6.02, 1.419, 2.007], [-2.007, 1.419, 2.007], [-18.06, 1.419, 2.007], [-14.047, 1.419, 2.007], [-10.033, 1.419, 2.007], [-4.013, 0.0, 2.007], [0.0, 0.0, 2.007], [-16.053, 0.0, 2.007], [-12.04, 0.0, 2.007], [-8.027, 0.0, 2.007], [-4.013, 4.257, 4.013], [0.0, 4.257, 4.013], [-16.053, 4.257, 4.013], [-12.04, 4.257, 4.013], [-8.027, 4.257, 4.013], [-2.007, 2.838, 4.013], [-18.06, 2.838, 4.013], [-14.047, 2.838, 4.013], [-10.033, 2.838, 4.013], [-6.02, 2.838, 4.013], [-2.007, 1.419, 6.02], [-18.06, 1.419, 6.02], [-14.047, 1.419, 6.02], [-10.033, 1.419, 6.02], [-6.02, 1.419, 6.02], [0.0, 0.0, 6.02], [-16.053, 0.0, 6.02], [-12.04, 0.0, 6.02], [-8.027, 0.0, 6.02], [-4.013, 0.0, 6.02], [-4.029, 4.218, 7.979], [-8.01, 4.207, 8.016], [-2.001, 2.855, 8.013], [-18.079, 2.868, 8.0], [-20.061, 4.285, 8.039], [-16.072, 4.273, 8.022], [-6.013, 2.76, 8.088], [-12.045, 4.272, 8.044], [-14.041, 2.874, 8.011], [-10.044, 2.816, 8.061], [-1.991, 1.43, 10.002], [-3.946, 5.559, 10.014], [-8.02, 5.559, 10.062], [-16.089, 0.188, 9.907], [-20.072, 0.04, 10.047], [-5.98, 1.304, 10.132], [-10.061, 1.274, 10.015], [-18.124, 1.572, 10.074], [-12.112, 5.617, 10.111], [-14.06, 1.497, 10.03], [-3.838, 3.935, 11.911], [-8.015, 3.904, 11.902], [-1.668, 2.634, 12.164], [-18.067, 3.362, 11.85], [-15.987, 4.698, 11.997], [-10.108, 2.523, 12.098], [-12.026, 4.125, 12.09], [-5.929, 2.519, 12.352], [-0.122, 4.704, 12.316], [-14.199, 2.911, 12.043], [-3.349, 0.464, 13.421], [-8.056, 5.474, 14.064], [-18.376, 2.21, 14.216], [-15.911, 3.677, 14.356], [-0.739, 0.837, 14.523], [-14.562, 1.08, 14.265], [-11.474, 1.026, 14.438], [-10.419, 3.975, 14.32], [-5.744, 1.184, 14.724], [-5.159, 4.109, 14.95], [-1.415, 3.589, 15.066], [-18.293, 5.111, 15.465], [-8.165, 2.589, 15.555], [-13.154, 3.987, 15.062], [-3.167, 1.072, 16.429], [-15.64, 5.214, 16.842], [-5.612, 2.483, 17.187], [-6.67, 5.381, 17.292], [-16.778, 2.436, 16.927], [-0.726, 5.3, 17.166], [-10.744, 2.483, 16.889], [-9.676, 5.303, 16.942], [-19.772, 2.403, 17.303], [-3.171, 3.926, 17.934], [-13.012, 0.524, 17.685], [-18.257, 5.379, 18.699], [-8.154, 2.45, 18.722], [-13.633, 3.202, 17.747], [-5.706, 3.916, 19.635], [-15.755, 1.175, 19.328], [-0.636, 3.906, 19.658], [-10.609, 1.017, 19.361], [-11.317, 3.859, 19.398], [-1.656, 1.075, 19.717], [-15.346, 4.135, 19.714], [-4.689, 1.093, 19.674], [-18.298, 2.476, 20.414], [-8.141, 5.32, 20.325], [-3.178, 3.999, 21.105], [-13.217, 1.055, 20.961], [-15.684, 2.441, 21.93], [-5.656, 5.394, 22.134], [-6.647, 2.482, 21.959], [-16.749, 5.317, 22.046], [-0.766, 2.499, 22.255], [-10.734, 5.284, 21.814], [-9.701, 2.475, 21.788], [-19.838, 5.388, 21.943]]}}], "notes_on_the_results": {"notes": ["at hole barriers under 0.02 eV the Fermi level is inside r²SCAN's own valence band, whose holes may hold the barrier up", "in 1 of its 3 cells the two crystals have mixed, so the interface isn't abrupt: the barrier there is that of the mixed layer found, and not of the contact's own crystal and face, and the interface energy includes the heat of that reaction, as far as this thin cell and short search let it go", "the search could add or remove atoms at the chemical potentials given, as if from a reservoir, and the interface energy includes what that gained; had the two crystals been their only source, with pure elements left over, the same cells would give 0.92 J/m², or less if those elements reacted in turn"]}, "run_times": ["structure search with the learned potential PET-MAD, 5 runs (191 to 222 atoms): 689 to 1,400 s each on 16 vCPUs (AMD EPYC, Intel Xeon).", "r²SCAN relaxation in our DFT code, 3 runs (191 to 222 atoms): 494 to 1,314 s each on 60 vCPUs (AMD EPYC).", "r²SCAN single point in our DFT code (222 atoms): 1,052 s on 60 vCPUs (AMD EPYC).", "r²SCAN single point in our DFT code, 2 runs (191 to 194 atoms): 228 to 358 s each on 60 vCPUs (AMD EPYC, Intel Xeon)."]}